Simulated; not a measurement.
{"series": "Ions by the loss of NCO from Si(NCO)X, in the gas", "what_changes": "the ligand X", "about": "These values are gathered from the members' own records, and the series may have further members that aren't given here. A pair of members is compared in the methods that have both. The methods disagree on it if two put it in opposite orders, each by more than any stated margin, and it's otherwise too close to tell if one is within that margin. Signs are counted likewise. A percentage is null where the mean size is within the margin. Agreement between methods doesn't show that they're right.", "quantities": [{"quantity": "the threshold at 0 K of dissociative attachment, with the electron on what is lost, in eV", "methods_and_checks": ["A threshold is the least energy that an electron has to bring for the parts at rest, with no barrier or resonance calculated, and a negative one means that the step gives out energy. Single points in PySCF, in a triple-zeta basis with diffuse functions (quadruple zeta for CCSD(T)), on ωB97X-D3(BJ) structures, with a shared spin–orbit shift and, unless the value is vertical, zero-point energy. A member may never have been made. Each ion has the lowest form that any start reached. Other isomers weren't searched for, and may lie lower. Thresholds of attachment aren't checked against measurements."], "members": [{"member": "e⁻ + SiH(NCO) → SiH + NCO⁻ (X = H)", "ωB97M-V": 1.27, "PBE0-D3(BJ)": 1.25, "r²SCAN-D4": 1.25, "B2GP-PLYP-D3(BJ)": 1.19, "CCSD(T)": 1.12}, {"member": "e⁻ + SiMe(NCO) → SiMe + NCO⁻ (X = Me)", "ωB97M-V": 1.38, "PBE0-D3(BJ)": 1.34, "r²SCAN-D4": 1.34, "B2GP-PLYP-D3(BJ)": 1.31, "CCSD(T)": 1.24}, {"member": "e⁻ + SiF(NCO) → SiF + NCO⁻ (X = F)", "ωB97M-V": 1.49, "PBE0-D3(BJ)": 1.45, "r²SCAN-D4": 1.48, "B2GP-PLYP-D3(BJ)": 1.41, "CCSD(T)": 1.35}, {"member": "e⁻ + SiCl(NCO) → SiCl + NCO⁻ (X = Cl)", "ωB97M-V": 1.29, "PBE0-D3(BJ)": 1.26, "r²SCAN-D4": 1.27, "B2GP-PLYP-D3(BJ)": 1.22, "CCSD(T)": 1.14}, {"member": "e⁻ + Si(NCO)2 → Si(NCO) + NCO⁻ (X = NCO, isocyanato)", "ωB97M-V": 1.3, "PBE0-D3(BJ)": 1.25, "r²SCAN-D4": 1.26, "B2GP-PLYP-D3(BJ)": 1.23, "CCSD(T)": 1.17}], "agreement": {"margin": 0.05, "all methods": {"on_each_member's_sign": {"agree": 5, "disagree": 0}, "on_each_pair's_order": {"agree": 7, "disagree": 0, "too_close_to_tell": 3}}, "PBE0-D3(BJ) against ωB97M-V": {"on_each_member's_sign": {"agree": 5, "disagree": 0}, "on_each_pair's_order": {"agree": 7, "disagree": 0, "too_close_to_tell": 3}, "mean_difference": -0.036, "mean_absolute_difference_as_percent_of_the_mean_size": 2.7, "mean_absolute_difference_in_changes_between_members_as_percent_of_their_mean_size": 13.2}, "r²SCAN-D4 against ωB97M-V": {"on_each_member's_sign": {"agree": 5, "disagree": 0}, "on_each_pair's_order": {"agree": 7, "disagree": 0, "too_close_to_tell": 3}, "mean_difference": -0.026, "mean_absolute_difference_as_percent_of_the_mean_size": 1.9, "mean_absolute_difference_in_changes_between_members_as_percent_of_their_mean_size": 15.1}, "B2GP-PLYP-D3(BJ) against ωB97M-V": {"on_each_member's_sign": {"agree": 5, "disagree": 0}, "on_each_pair's_order": {"agree": 7, "disagree": 0, "too_close_to_tell": 3}, "mean_difference": -0.074, "mean_absolute_difference_as_percent_of_the_mean_size": 5.5, "mean_absolute_difference_in_changes_between_members_as_percent_of_their_mean_size": 5.7}, "CCSD(T) against ωB97M-V": {"on_each_member's_sign": {"agree": 5, "disagree": 0}, "on_each_pair's_order": {"agree": 7, "disagree": 0, "too_close_to_tell": 3}, "mean_difference": -0.142, "mean_absolute_difference_as_percent_of_the_mean_size": 10.5, "mean_absolute_difference_in_changes_between_members_as_percent_of_their_mean_size": 9.4}}}, {"quantity": "the threshold at 0 K of dissociative ionisation, in eV", "methods_and_checks": ["A threshold is the least energy that an electron has to bring for the parts at rest, with no barrier or resonance calculated, and a negative one means that the step gives out energy. Single points in PySCF, in a triple-zeta basis with diffuse functions (quadruple zeta for CCSD(T)), on ωB97X-D3(BJ) structures, with a shared spin–orbit shift and, unless the value is vertical, zero-point energy. A member may never have been made. Each ion has the lowest form that any start reached. Other isomers weren't searched for, and may lie lower. The check that follows covers only the members that are marked as within it. On 16 measured thresholds of dissociative ionisation (of halomethanes, three hydrides and three carbonyls), ωB97M-V is off by a mean of 0.25 eV (2.1%), which passes the limit of 3% that was set beforehand, as do its trends."], "members": [{"member": "e⁻ + SiH(NCO) → SiH⁺ + NCO + 2 e⁻ (X = H)", "ωB97M-V": 12.48, "PBE0-D3(BJ)": 12.74, "r²SCAN-D4": 12.81, "B2GP-PLYP-D3(BJ)": 12.65, "CCSD(T)": 12.61}, {"member": "e⁻ + SiMe(NCO) → SiMe⁺ + NCO + 2 e⁻ (X = Me)", "ωB97M-V": 11.65, "PBE0-D3(BJ)": 11.85, "r²SCAN-D4": 11.86, "B2GP-PLYP-D3(BJ)": 11.86, "CCSD(T)": 11.83}, {"member": "e⁻ + SiF(NCO) → SiF⁺ + NCO + 2 e⁻ (X = F)", "ωB97M-V": 12.13, "PBE0-D3(BJ)": 12.39, "r²SCAN-D4": 12.4, "B2GP-PLYP-D3(BJ)": 12.34, "CCSD(T)": 12.29}, {"member": "e⁻ + SiCl(NCO) → SiCl⁺ + NCO + 2 e⁻ (X = Cl)", "ωB97M-V": 11.89, "PBE0-D3(BJ)": 12.11, "r²SCAN-D4": 12.1, "B2GP-PLYP-D3(BJ)": 12.09, "CCSD(T)": 12.02}, {"member": "e⁻ + Si(NCO)2 → Si(NCO)⁺ + NCO + 2 e⁻ (X = NCO, isocyanato)", "ωB97M-V": 11.5, "PBE0-D3(BJ)": 11.72, "r²SCAN-D4": 11.71, "B2GP-PLYP-D3(BJ)": 11.7, "CCSD(T)": 11.66}], "agreement": {"margin": 0.05, "all methods": {"on_each_member's_sign": {"agree": 5, "disagree": 0}, "on_each_pair's_order": {"agree": 10, "disagree": 0}}, "PBE0-D3(BJ) against ωB97M-V": {"on_each_member's_sign": {"agree": 5, "disagree": 0}, "on_each_pair's_order": {"agree": 10, "disagree": 0}, "mean_difference": 0.232, "mean_absolute_difference_as_percent_of_the_mean_size": 1.9, "mean_absolute_difference_in_changes_between_members_as_percent_of_their_mean_size": 6.6}, "r²SCAN-D4 against ωB97M-V": {"on_each_member's_sign": {"agree": 5, "disagree": 0}, "on_each_pair's_order": {"agree": 10, "disagree": 0}, "mean_difference": 0.246, "mean_absolute_difference_as_percent_of_the_mean_size": 2.1, "mean_absolute_difference_in_changes_between_members_as_percent_of_their_mean_size": 12.3}, "B2GP-PLYP-D3(BJ) against ωB97M-V": {"on_each_member's_sign": {"agree": 5, "disagree": 0}, "on_each_pair's_order": {"agree": 10, "disagree": 0}, "mean_difference": 0.198, "mean_absolute_difference_as_percent_of_the_mean_size": 1.7, "mean_absolute_difference_in_changes_between_members_as_percent_of_their_mean_size": 3.7}, "CCSD(T) against ωB97M-V": {"on_each_member's_sign": {"agree": 5, "disagree": 0}, "on_each_pair's_order": {"agree": 10, "disagree": 0}, "mean_difference": 0.152, "mean_absolute_difference_as_percent_of_the_mean_size": 1.3, "mean_absolute_difference_in_changes_between_members_as_percent_of_their_mean_size": 5.3}}}, {"quantity": "the threshold at 0 K of dissociative attachment, with the electron on what remains, in eV", "methods_and_checks": ["A threshold is the least energy that an electron has to bring for the parts at rest, with no barrier or resonance calculated, and a negative one means that the step gives out energy. Single points in PySCF, in a triple-zeta basis with diffuse functions (quadruple zeta for CCSD(T)), on ωB97X-D3(BJ) structures, with a shared spin–orbit shift and, unless the value is vertical, zero-point energy. A member may never have been made. Each ion has the lowest form that any start reached. Other isomers weren't searched for, and may lie lower. Thresholds of attachment aren't checked against measurements."], "members": [{"member": "e⁻ + SiH(NCO) → SiH⁻ + NCO (X = H)", "ωB97M-V": 3.62, "PBE0-D3(BJ)": 3.31, "r²SCAN-D4": 3.14, "B2GP-PLYP-D3(BJ)": 3.64, "CCSD(T)": 3.45}, {"member": "e⁻ + SiMe(NCO) → SiMe⁻ + NCO (X = Me)", "ωB97M-V": 4.16, "PBE0-D3(BJ)": 3.85, "r²SCAN-D4": 3.69, "B2GP-PLYP-D3(BJ)": 4.16, "CCSD(T)": 3.98}, {"member": "e⁻ + SiF(NCO) → SiF⁻ + NCO (X = F)", "ωB97M-V": 4.23, "PBE0-D3(BJ)": 3.92, "r²SCAN-D4": 3.8, "B2GP-PLYP-D3(BJ)": 4.23, "CCSD(T)": 4.11}, {"member": "e⁻ + SiCl(NCO) → SiCl⁻ + NCO (X = Cl)", "ωB97M-V": 3.66, "PBE0-D3(BJ)": 3.37, "r²SCAN-D4": 3.25, "B2GP-PLYP-D3(BJ)": 3.65, "CCSD(T)": 3.5}, {"member": "e⁻ + Si(NCO)2 → Si(NCO)⁻ + NCO (X = NCO, isocyanato)", "ωB97M-V": 3.63, "PBE0-D3(BJ)": 3.32, "r²SCAN-D4": 3.22, "B2GP-PLYP-D3(BJ)": 3.61, "CCSD(T)": 3.46}], "agreement": {"margin": 0.05, "all methods": {"on_each_member's_sign": {"agree": 5, "disagree": 0}, "on_each_pair's_order": {"agree": 7, "disagree": 0, "too_close_to_tell": 3}}, "PBE0-D3(BJ) against ωB97M-V": {"on_each_member's_sign": {"agree": 5, "disagree": 0}, "on_each_pair's_order": {"agree": 7, "disagree": 0, "too_close_to_tell": 3}, "mean_difference": -0.306, "mean_absolute_difference_as_percent_of_the_mean_size": 7.9, "mean_absolute_difference_in_changes_between_members_as_percent_of_their_mean_size": 2.3}, "r²SCAN-D4 against ωB97M-V": {"on_each_member's_sign": {"agree": 5, "disagree": 0}, "on_each_pair's_order": {"agree": 7, "disagree": 0, "too_close_to_tell": 3}, "mean_difference": -0.44, "mean_absolute_difference_as_percent_of_the_mean_size": 11.4, "mean_absolute_difference_in_changes_between_members_as_percent_of_their_mean_size": 11.4}, "B2GP-PLYP-D3(BJ) against ωB97M-V": {"on_each_member's_sign": {"agree": 5, "disagree": 0}, "on_each_pair's_order": {"agree": 7, "disagree": 0, "too_close_to_tell": 3}, "mean_difference": -0.002, "mean_absolute_difference_as_percent_of_the_mean_size": 0.3, "mean_absolute_difference_in_changes_between_members_as_percent_of_their_mean_size": 5.1}, "CCSD(T) against ωB97M-V": {"on_each_member's_sign": {"agree": 5, "disagree": 0}, "on_each_pair's_order": {"agree": 7, "disagree": 0, "too_close_to_tell": 3}, "mean_difference": -0.16, "mean_absolute_difference_as_percent_of_the_mean_size": 4.1, "mean_absolute_difference_in_changes_between_members_as_percent_of_their_mean_size": 7.4}}}]}